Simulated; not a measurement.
{"formula": "NaY(PO4)F", "space_group": "C2/m", "property": "large polarons", "method": {"name": "r²SCAN, by Fröhlich's model and Feynman's solution of it, from the band masses, the Born charges and the vibrations at Γ", "program": "dft", "known_error": "In our tests on six simple semiconductors and halides, the electrons' coupling lay within 20% of the value that follows from measurements in five (listed by Devreese, arXiv:cond-mat/0004497) and was half of it in CuCl (whose measured phonon we took from memory), and holes, edges of d or f bands and compounds of Pb, Bi or Po weren't tested."}, "notes": ["Masses are in electron masses, at the polar phonons' energy from each band edge, and α is the Fröhlich coupling. The model leaves out short-range forces, which can trap a carrier whatever its α.", "Here k is in the reciprocal vectors of the cell that is given.", "The remaining notes are on the crystal's structure and ground state.", "The gap in r²SCAN is typically 20 to 30% too narrow, by our tests."], "structure": {"cell": {"a": 8.916, "b": 6.936, "c": 6.472, "beta": 105.99}, "sites": [["Na", "4g", 0, 0.205, 0], ["Y", "4i", 0.2172, 0, 0.6175], ["P", "4i", 0.346, 0, 0.2233], ["O", "4i", 0.2411, 0, 0.992], ["O", "4i", 0.4821, 0, 0.7744], ["O", "8j", 0.1938, 0.3243, 0.6544], ["F", "4i", 0.0192, 0, 0.3096]], "relaxed_in": "r²SCAN", "starting_structure": "a calculated one from the Materials Project"}, "values": {"electron_frohlich_coupling": 3.01, "electron_polaron_binding_meV": 184, "electron_polaron_mass_m_e": 1.0, "hole_frohlich_coupling": 10.4, "hole_polaron_binding_meV": null, "hole_polaron_mass_m_e": null, "mean_longitudinal_polar_phonon_meV": 58}, "ground_state": {"method": "r²SCAN", "program": "dft", "energy_above_hull_meV_per_atom": 2, "magnetic_order": "none"}, "notes_on_the_results": {"notes": ["ε∞ is 2.77 and ε₀ is 10.0, and 1/ε∞ − 1/ε₀, as a mean over directions, is 0.261. The longitudinal polar modes that screen most lie between 32 and 143 meV. One mean stands for them only roughly.", "Electrons, at Γ: the conductivity mass is 0.53, and α uses ⟨√m⟩² = 0.52. Summed over the polar modes, α is 3.01, and with a mean phonon of 59 meV the length √(ħ/2mω) is 11.2 Å. The polaron is bound by 184 meV, and its mass is 1.0.", "Holes, at a point near k = (0.41, 0, 0.35): the conductivity mass is 6.9, and α uses ⟨√m⟩² = 6.3. Summed over the polar modes, α is 10.35, and with a mean phonon of 59 meV the length √(ħ/2mω) is 3.2 Å. The polaron is bound by 839 meV, and its mass is 1300. With the band's anisotropy, the coupling adds to the polaron's mass, to first order, as α = 13.56 would in a round band. By direction and band, the masses run from about 2.0 to 14 or more, so one mass stands for them only roughly. The polaron's binding and mass count as no value, since so strongly coupled a carrier may well trap itself and hop, which a large polaron's model doesn't describe. Many carriers would lie further from the edge than the band was followed, so the conductivity mass and the polaron's mass are rough.", "Each band within 0.12 eV of an edge is calculated out to 0.4 Å⁻¹ from it, and interpolated smoothly between the calculated directions. The conductivity mass is from the carriers' mean squared speed in those bands, by Boltzmann's weights. Their kT is set to two fifths of the phonons' energy, so that a parabolic band's current would be carried at that energy.", "For the coupling and the range of masses, a band is taken as a parabola in each direction, which understates α and the polaron's mass where it flattens further out. Where it doesn't reach the phonons' energy, the parabola is fitted where it comes nearest to that, and is rough. In the coupling, a split-off band counts by its Boltzmann factor at 300 K, or is left out if it's over 0.04 eV away and flat in some direction. A polaron's mass is the conductivity mass times the factor that Feynman's whole solution gives for the ellipsoid that best fits its band."]}, "run_times": {"this_property": ["r²SCAN DFPT Γ-point phonons, permittivity and Born charges with their ground state (16 atoms, 48 k-points, further k-points of its own for the field's response): 28 s on 16 vCPUs (AMD EPYC).", "r²SCAN single point with band energies, 2 runs (16 atoms, 48 k-points): 9 s (bands at 105 k-points) and 10 s (bands at 197 k-points) on 16 vCPUs (AMD EPYC).", "r²SCAN single point with band energies (16 atoms, 48 k-points, bands at 1 k-point): 8 s on 4 vCPUs (AMD EPYC).", "Together these used 13 vCPU-minutes."]}}